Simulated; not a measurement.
{"formula": "CsUBS4", "space_group": "P2_1/m", "property": "effective masses", "method": {"name": "r²SCAN without spin–orbit coupling or phonons, as the bare bands' conductivity masses, averaged over each edge's carriers at 300 K", "program": "The DFT code and BoltzTraP2 26.3.1"}, "notes": ["A carrier's mass is the harmonic mean over directions.", "The distance to the next band is the least at one k-point, among the states within 0.1 eV of the edge.", "A density-of-states mass is that of one band with both spins which would hold as many carriers.", "The moments are held in their order, which a real crystal may have lost at 300 K. Another order, even of nearly the same energy, can halve or double a heavy mass.", "Values are capped at 50 mₑ. A heavier mass is only rough, and the interpolation's noise can make it far too light.", "In reality an actinide's 5f bands are much changed by spin–orbit coupling and by correlation, which are left out, so the figures for any edge that is made of them are only a rough guide.", "Coordinates of k are in the reciprocal axes of the conventional cell.", "The remaining notes are on the crystal's structure and ground state.", "A partly filled 5f shell has several states in r²SCAN, and a calculation can end in one that is up to 0.1 eV per atom above the lowest, with another gap and another ranking of the magnetic orders.", "The ground state's moments on uranium are the spins alone, without the orbital moments that spin–orbit coupling brings. The real moments on uranium, and their order, may be quite different, or they may vanish.", "r²SCAN puts the filled 5f levels of uranium too high and the empty ones too low, so the real gap may be much wider than r²SCAN's.", "With spin–orbit coupling a gap in r²SCAN is usually too narrow, so it needn't be nearer the real one than the gap without.", "r²SCAN can choose the wrong magnetic order, or give one to a crystal that really has none."], "caution": "Some of these results are doubtful; see the notes after them.", "values": {"electron_mass_mₑ": 5.0, "electron_masses_by_direction_mₑ": {"along a": 2.9, "along b": 4.2, "normal to the ab plane": "over 50"}, "electron_density_of_states_mass_mₑ": 3.6, "effective_density_of_conduction_states_at_300_K_per_cm3": 1.7e+20, "conduction_bottom_at": "zone-boundary point k = (0, 0, 0.5)", "distance_to_the_next_conduction_band_of_its_spin_eV": 0.06, "distance_to_the_conduction_bottom_of_the_other_spin_eV": 0.85, "hole_mass_mₑ": 11, "hole_masses_by_direction_mₑ": {"along b": 4.7, "at 15° from a": 29, "at 15° from the normal to the ab plane": "over 50"}, "hole_density_of_states_mass_mₑ": 12, "effective_density_of_valence_states_at_300_K_per_cm3": 1e+21, "valence_top_at": "near k = (0, 0.17, 0)", "distance_to_the_next_valence_band_of_its_spin_eV": 0.0, "distance_to_the_valence_top_of_the_other_spin_eV": 0.62}, "structure": {"cell": {"a": 6.015, "b": 6.441, "c": 9.285, "beta": 106.47}, "sites": [["Cs", "2e", 0.2233, 0.25, 0.4366], ["U", "2e", 0.6924, 0.25, 0.9521], ["B", "2e", 0.142, 0.25, 0.8361], ["S", "2e", 0.1588, 0.25, 0.0499], ["S", "2e", 0.8299, 0.25, 0.7044], ["S", "4f", 0.311, 0.0079, 0.8003]], "relaxed_in": "r²SCAN", "starting_structure": "a calculated one from the Alexandria database"}, "ground_state": {"method": "r²SCAN", "program": "dft", "energy_above_hull_meV_per_atom": 0, "magnetic_order": "ferromagnetic", "kind_of_order_is_decided_in_this_method": false}, "notes_on_the_results": {"notes": ["Electrons, whose edge lies at the zone-boundary point k = (0, 0, 0.5): 2.88 mₑ along a, 4.15 along b and 120 normal to the ab plane, with a harmonic mean of 5.02. Their density-of-states mass, that of one band with both spins which would hold as many carriers as all their valleys do, is 3.65 mₑ. At the edge's own wavevector, the next band of its spin lies 0.13 eV higher. Among the states within 0.1 eV of the edge, that vertical distance falls to about 0.06 eV. The other spin's edge lies about 0.85 eV higher.", "Holes, whose edge lies at a point near k = (0, 0.17, 0): 4.68 mₑ along b, 28.6 at 15° from a and 56 at 15° from the normal to the ab plane, with a harmonic mean of 11.3. Their density-of-states mass, that of one band with both spins which would hold as many carriers as all their valleys do, is 11.8 mₑ. At the edge's own wavevector, the next band of its spin lies 0.11 eV lower. Among the states within 0.1 eV of the edge, that vertical distance falls to zero. The other spin's edge lies about 0.62 eV lower.", "HSE06 puts the valence top at zone-boundary point k = (0, 0, 0.5), so the holes' masses may differ from these.", "The gap of these bands, 0.67 eV, is well under HSE06's, 2.12, so their edges may be other states than the real ones, or have other shapes.", "The remaining notes are on the crystal's structure and ground state.", "The magnetic order is undecided, since the lowest states are too close to rank with confidence."], "on_the_method": {"known_error": "We have no test on magnets or on bands as narrow as its electrons' and holes', whose masses depend strongly on the functional, and whose real carriers often hop as small polarons."}}, "run_times": {"this_property": ["r²SCAN single point with band energies, 6 runs (14 atoms, 120 k-points, spin-polarised): from 19 s (bands at 1 k-point) to 68 s (bands at 320 k-points) on 16 vCPUs (Intel Xeon), summing to 5.0 min.", "BoltzTraP2, band interpolation and Boltzmann transport (14 atoms, 8 bands, 565 irreducible k-points): 4 s on 4 vCPUs (AMD EPYC).", "Together these used 81 vCPU-minutes."]}}